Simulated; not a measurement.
{"formula": "BaTaF7", "space_group": "P2_1/c", "property": "effective masses", "method": {"name": "r²SCAN without spin–orbit coupling or phonons, as the bare bands' conductivity masses, averaged over each edge's carriers at 300 K", "program": "The DFT code and BoltzTraP2 26.3.1"}, "notes": ["A carrier's mass is the harmonic mean over directions.", "The distance to the next band is the least at one k-point, among the states within 0.1 eV of the edge.", "A density-of-states mass gives the effective density of states at 300 K, and can lie under the conductivity mass where a band isn't parabolic.", "Spin–orbit coupling on its heavy atoms can change the masses markedly.", "Values are capped at 50 mₑ. A heavier mass is only rough, and the interpolation's noise can make it far too light.", "The remaining notes are on the crystal's structure and ground state.", "The gap of a halide in r²SCAN is typically 25 to 35% too narrow, by our tests.", "With spin–orbit coupling a gap in r²SCAN is usually too narrow, so it needn't be nearer the real one than the gap without."], "caution": "Some of these results are doubtful; see the notes after them.", "structure": {"cell": {"a": 4.891, "b": 9.844, "c": 12.999, "beta": 104.97}, "sites": [["Ba", "4e", 0.2462, 0.172, 0.4924], ["Ta", "4e", 0.354, 0.5106, 0.6815], ["F", "4e", 0.08, 0.6521, 0.667], ["F", "4e", 0.0847, 0.0938, 0.079], ["F", "4e", 0.2225, 0.0733, 0.2923], ["F", "4e", 0.2517, 0.5899, 0.0047], ["F", "4e", 0.3963, 0.6342, 0.325], ["F", "4e", 0.3725, 0.1002, 0.7076], ["F", "4e", 0.4921, 0.6076, 0.5781]], "relaxed_in": "r²SCAN", "starting_structure": "a calculated one from the Alexandria database"}, "values": {"electron_mass_mₑ": 38, "electron_masses_by_direction_mₑ": {"along a": 15, "normal to the ab plane": "over 50", "along b": "over 50"}, "electron_density_of_states_mass_mₑ": 17, "effective_density_of_conduction_states_at_300_K_per_cm3": 1.7e+21, "conduction_bottom_at": "Γ", "distance_to_the_next_conduction_band_eV": 0.0, "hole_mass_mₑ": 3.1, "hole_masses_by_direction_mₑ": {"along a": 1.1, "normal to the ab plane": "over 50", "along b": "over 50"}, "hole_density_of_states_mass_mₑ": 9.6, "effective_density_of_valence_states_at_300_K_per_cm3": 7.5e+20, "valence_top_at": "Γ", "distance_to_the_next_valence_band_eV": 0.0}, "ground_state": {"method": "r²SCAN", "program": "dft", "energy_above_hull_meV_per_atom": 63, "magnetic_order": "none"}, "notes_on_the_results": {"notes": ["Electrons, whose edge lies at Γ: 15.1 mₑ along a, 100 normal to the ab plane and 430 along b, with a harmonic mean of 38.2. Their density-of-states mass, with all bands and valleys, is 16.6 mₑ. At the edge's own wavevector, the next band lies 0.01 eV higher. Among the states within 0.1 eV of the edge, that vertical distance falls to zero.", "Holes, whose edge lies at Γ: 1.05 mₑ along a, over 13000 normal to the ab plane and over 13000 along b, with a harmonic mean of 3.14. Their density-of-states mass, with all bands and valleys, is 9.61 mₑ. Two bands meet at the edge, to within 5 meV.", "The remaining notes are on the crystal's structure and ground state.", "The crystal's relaxation moved far from the starting structure.", "The crystal lies 63 meV per atom above another structure of this formula, one from the Materials Project in space group Pa-3.", "The ground state's band edges weren't searched for again with spin–orbit coupling, so its gap with that may be too wide."], "on_the_method": {"known_error": "We have no test on bands as narrow as its electrons' and holes', whose masses depend strongly on the functional, and whose real carriers often hop as small polarons."}}, "run_times": {"this_property": ["r²SCAN single point with band energies, 5 runs (36 atoms, 20 k-points): from 10 s (bands at 30 k-points) to 1.8 min (bands at 320 k-points) on 16 vCPUs, summing to 3.9 min.", "r²SCAN single point with band energies (36 atoms, 20 k-points, bands at 1 k-point): 29 s on 4 vCPUs (Intel Xeon).", "BoltzTraP2, band interpolation and Boltzmann transport (36 atoms, 20 bands, 374 irreducible k-points): 8 s on 4 vCPUs (AMD EPYC).", "Together these used 64 vCPU-minutes."]}}